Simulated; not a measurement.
{"formula": "NiPd9Cu2", "space_group": "P4/mmm", "property": "magnetic moments under pressure", "method": {"name": "r²SCAN, from cells of slightly less and more volume with the shape and atoms relaxed, at 0 K", "program": "dft", "known_error": "In our tests of r²SCAN on three strongly magnetic metals, the net moment's fall with pressure was within 12% of the measured one in two of them, but three times too small in YFe₂, and in 29 crystals whose d ln m/d ln V was 1 or more, another meta-GGA found no magnetic order in half, and typically differed by a factor of two in the rest."}, "notes": ["The remaining notes are on the crystal's structure and ground state.", "r²SCAN can give a metal moments that are too large, or that the real one lacks, and can choose the wrong order."], "caution": "Some of these results are doubtful; see the notes after them.", "structure": {"cell": {"a": 3.844, "c": 11.46}, "sites": [["Ni", "1a", 0, 0, 0], ["Pd", "1c", 0.5, 0.5, 0], ["Pd", "2e", 0, 0.5, 0.5], ["Pd", "2h", 0.5, 0.5, 0.3326], ["Pd", "4i", 0, 0.5, 0.165], ["Cu", "2g", 0, 0, 0.333]], "relaxed_in": "r²SCAN", "starting_structure": "a calculated one from the Alexandria database"}, "values": {"log_moment_slope_with_log_volume": 2.64, "hydrostatic_bulk_modulus_GPa": 179}, "ground_state": {"method": "r²SCAN", "program": "dft", "energy_above_hull_meV_per_atom": 20, "magnetic_order": "ferromagnetic", "kind_of_order_is_decided_in_this_method": false}, "notes_on_the_results": {"notes": ["With 2% less and more volume (steps of 0.02 in ln V), and the shape and atoms relaxed, in the same magnetic order, the pressure changes by +3.78 and −3.39 GPa, which is a bulk modulus of 179 GPa. Each 1% of volume changes a by 0.34% and c by 0.32%.", "The integral of the spin density's size, which is 0.30 μB per atom, changes by −5.29% when squeezed and by +5.27% when stretched, so d ln m/d ln V is 2.64. The net moment changes by −0.169 and +0.168 μB per formula unit.", "Its elastic constants didn't settle whether the structure is mechanically stable, and these results are for it with its symmetry kept.", "The remaining notes are on the crystal's structure and ground state.", "The magnetic order is undecided, since the lowest states are too close to rank with confidence."]}, "run_times": {"this_property": ["r²SCAN relaxation in a fixed cell, 5 runs (12 atoms, 486 k-points, spin-polarised): from 49 s to 1.9 min (both of those: 2 steps) on 16 vCPUs, summing to 5.8 min."]}}